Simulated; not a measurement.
{"what": "The passage of one Na atom through monolayer 1H-MoSe₂ with one Se vacancy in the upper face.", "series": ["Metals through monolayer 1H-MoSe₂ with one Se vacancy in the upper face (the metal changes)", "Na through openings in monolayer 1H-MoSe₂ (the opening changes)", "Na through sheets with one chalcogen vacancy in the upper face (the sheet changes)"], "method": "Plane-wave PAW DFT in our DFT code, with a smooth cutoff about 450 eV, Gaussian smearing of 0.01 eV, a dipole correction and a search for lower electronic states at each minimum and top. Structures, and every value that names no other method, are from r²SCAN+rVV10 on Γ alone, at its own lattice constant. The values of HSE06+rVV10, rev-vdW-DF2, RPBE are single points at those structures, and not their own minima or saddles. HSE06's rVV10 has our DFT code's own fitted damping. RPBE has no dispersion. Each value under energies includes the change that r²SCAN+rVV10 gave on a Γ-centred 3×3 k-mesh. The periodic cell is neutral, with one guest, and the sheet free-standing, with no substrate, metal film or field. Energies are static, with no zero-point or thermal terms, and with collinear spin and no spin–orbit coupling.", "search": "The learned potential PET-MAD-S 1.6 proposed the structures: it dropped the atom on up to ten spots of each face (or of one, where they're alike) and put it at 16 random places in the sheet, all within 2.5 Å of the defect's middle, and relaxed 14 ways through, of which 2 had their minima relaxed in DFT. The minima and tops given here were then relaxed in r²SCAN+rVV10, with every atom free and the cell fixed, the tops by a climbing elastic band. The atom was also dropped into the widest channel in r²SCAN+rVV10 itself. The path is the lowest over all those hops, which may be joined through copies by symmetry. Hops that looked far lower than the highest weren't climbed. No path was tried on which the atom stays behind in place of one of the sheet's, so a lower route may exist.", "lab_check": "The barriers are unchecked, as we found no measured one for a metal's passage through a known opening. Against related measurements, mostly on supported sheets or bulk crystals, r²SCAN+rVV10 missed two of our marks. Taking a top under the free atom's energy plus 0.3 eV as passable, it gave 4 of 5 reported outcomes (3 of them inferred with DFT's help), but not the only one that was blocked, Au at bilayer silica. For K on graphene it gave a binding 46% (0.46 eV) stronger, and a height just over 7% lower, than those on graphite, against marks of 25% and 7%. It met our marks on 6 bond lengths in graphene's holes (1.2% off on average; 4 are EXAFS fits of N-doped carbon powders) and on adatoms' sites and magnetism (5 of 6 right, but not Co's site).", "known_errors": "The search can miss a lower path or minimum. A second one, with other random starts and twice the effort, moved 5 of 58 random cases' barriers by over 0.1 eV: one down by 0.4 eV (53%), and four up by 8 to 14%. Another learned potential led DFT to a barrier over 0.1 eV lower in 2 of 27 (by 4 to 5%), and to such a deeper minimum in 1 of 28 (by 7% of its binding). Cells about twice as large moved 10 barriers by 0.05 eV on average (1.5% of their mean, but 45% of the smallest), and their binding energies by up to 7%, though the cases that depend most on the k-mesh weren't among them. In 4 cases VASP, on the same structures, differed by up to 0.02 eV in the barrier (at most 8%) and up to 0.13 eV in the binding energy (29% of that one).", "definitions": "A minimum counts if the guest has pulled none of the sheet's atoms from its place and lies within 3.3 Å of the defect's axis, or else only where no other was found. A landing is the lowest such one that an atom dropped from that side relaxed into, which can lie within the sheet, or at which the proposed paths stopped at over 2.2 Å from the middle on that side, if the way from there has the same top. A barrier is the path's top over that landing, so it leaves out the energy to get away again afterwards. The binding energy is the free atom's and the empty sheet's, less that of the deepest minimum that counts, which needn't lie on the path. A height is over the sheet's middle plane, as that lies about the atom. The solid metal is bcc Na.", "empty_sheet": {"cell": "Mo27Se53", "unstrained_lattice_constant_A": 3.304, "faces_are_alike": false, "widest_straight_channel_radius_to_the_nuclei_A": 1.83, "cell_moment_muB": {"r²SCAN+rVV10": 0.0, "HSE06+rVV10": 0.0, "rev-vdW-DF2": 0.0, "RPBE": 0.0}, "highest_filled_and_lowest_empty_level_from_the_upper_vacuum_eV": {"r²SCAN+rVV10": [-5.6, -4.42], "HSE06+rVV10": [-5.84, -4.23]}, "about": "This is the lowest form that was found from starts near the plain cut. One whose atoms have hopped to other sites could be lower.", "largest_move_as_the_opening_relaxed_A": 0.16}, "free_atom_moment_muB": {"r²SCAN+rVV10": 1.0, "HSE06+rVV10": 1.0, "rev-vdW-DF2": 1.0, "RPBE": 1.0}, "energies": {"barrier_from_above_eV": {"r²SCAN+rVV10": 5.75, "HSE06+rVV10": 5.55, "rev-vdW-DF2": 5.59, "RPBE": 5.71}, "barrier_from_below_eV": {"r²SCAN+rVV10": 5.27, "HSE06+rVV10": 5.06, "rev-vdW-DF2": 5.07, "RPBE": 5.16}, "binding_energy_eV": {"r²SCAN+rVV10": 2.38, "HSE06+rVV10": 2.5, "rev-vdW-DF2": 2.01, "RPBE": 1.78}, "top_over_the_free_atom_eV": {"r²SCAN+rVV10": 3.37, "HSE06+rVV10": 3.05, "rev-vdW-DF2": 3.58, "RPBE": 3.94}, "deepest_minimum_over_the_solid_metal_eV": {"r²SCAN+rVV10": -1.25}, "top_over_the_solid_metal_eV": {"r²SCAN+rVV10": 4.5}, "deepest_minimum_over_an_adatom_on_the_perfect_sheet_eV": {"r²SCAN+rVV10": -1.2, "HSE06+rVV10": -1.34, "rev-vdW-DF2": -1.14, "RPBE": -1.23}, "top_over_an_adatom_on_the_perfect_sheet_eV": {"r²SCAN+rVV10": 4.56, "HSE06+rVV10": 4.21, "rev-vdW-DF2": 4.45, "RPBE": 4.48}}, "agreement": {"barrier_from_above": "The 4 functionals span 0.20 eV (3% of r²SCAN+rVV10's value), and agree on the sign.", "binding_energy": "The 4 functionals span 0.72 eV (30% of r²SCAN+rVV10's value), and agree on the sign.", "top_over_the_free_atom": "The 4 functionals span 0.89 eV (26% of r²SCAN+rVV10's value), and agree on the sign."}, "rates": {"about": "log₁₀ of the passages a second of an atom at the upper landing, by Arrhenius's law with an assumed, and not calculated, attempt frequency of 10¹³ per second. It leaves out getting away on the far side, and the atom's leaving by easier ways.", "at_100_C": {"r²SCAN+rVV10": -64.7, "HSE06+rVV10": -62.0, "rev-vdW-DF2": -62.5, "RPBE": -64.1, "spread_in_decades": 2.7}, "at_400_C": {"r²SCAN+rVV10": -30.0, "HSE06+rVV10": -28.6, "rev-vdW-DF2": -28.9, "RPBE": -29.7, "spread_in_decades": 1.5}}, "landing_from_above": {"height_A": 2.74, "nearest_neighbours_A": {"Se": [3.25, 3.25], "Mo": [3.3, 3.3, 3.31]}, "guest_hirshfeld_moment_muB": 0.01, "guest_bader_charge_e": 0.87, "largest_move_of_a_sheet_atom_A": 0.09, "cell_moment_muB": {"r²SCAN+rVV10": 1.0, "HSE06+rVV10": 1.0, "rev-vdW-DF2": 1.0, "RPBE": 1.0}, "highest_filled_and_lowest_empty_level_from_the_upper_vacuum_eV": {"r²SCAN+rVV10": [-4.64, -4.03], "HSE06+rVV10": [-5.05, -3.84]}}, "landing_from_below": {"height_A": -3.73, "nearest_neighbours_A": {"Se": [2.84, 2.85, 2.87]}, "guest_hirshfeld_moment_muB": 0.0, "guest_bader_charge_e": 0.9, "largest_move_of_a_sheet_atom_A": 0.1, "cell_moment_muB": {"r²SCAN+rVV10": 1.0, "HSE06+rVV10": 1.0, "rev-vdW-DF2": 1.0, "RPBE": 1.0}, "highest_filled_and_lowest_empty_level_from_the_upper_vacuum_eV": {"r²SCAN+rVV10": [-4.94, -4.26], "HSE06+rVV10": [-5.4, -4.08]}}, "top_of_the_path": {"height_A": -1.08, "nearest_neighbours_A": {"Se": [2.43, 2.69, 2.69], "Mo": [2.62, 3.03, 3.03]}, "guest_hirshfeld_moment_muB": 0.01, "guest_bader_charge_e": 0.77, "sheet_bonds_opened": ["Mo–Se from 2.49 to 5.04 Å"], "sheet_bonds_made": ["Mo–Se from 4.28 to 2.64 Å", "Mo–Se from 4.21 to 2.64 Å"], "largest_move_of_a_sheet_atom_A": 1.7, "cell_moment_muB": {"r²SCAN+rVV10": 1.0, "HSE06+rVV10": 1.0, "rev-vdW-DF2": 1.0, "RPBE": 1.0}, "highest_filled_and_lowest_empty_level_from_the_upper_vacuum_eV": {"r²SCAN+rVV10": [-5.15, -4.58], "HSE06+rVV10": [-5.37, -4.54]}, "energy_of_bending_the_sheet_alone_eV": 4.86}, "path": {"about": "From above to below, in r²SCAN+rVV10, without the finer mesh. Energies count from the landing from above, and the images' include the smearing's entropy.", "steps": [{"minimum_eV": 0.0, "height_A": 2.74, "nearest_neighbours_A": {"Se": [3.25, 3.25], "Mo": [3.3, 3.3, 3.31]}}, {"hop": "climbed", "top_eV": 5.71, "images_height_A": [2.74, 1.99, 1.62, 1.5, 0.31, -1.08, -3.05, -3.62, -3.73], "images_eV": [0.0, 1.86, 2.39, 3.36, 4.97, 5.71, 4.2, 2.86, 0.48], "images_cell_moment_muB": [1.0, 1.0, 1.0, 1.0, 1.0, 1.0, 1.0, 1.0, 1.0]}, {"minimum_eV": 0.48, "height_A": -3.73, "nearest_neighbours_A": {"Se": [2.84, 2.85, 2.87]}}], "crosses_this_far_from_the_axis_A": 1.0, "higher_paths_tops_eV": [6.5]}, "structures": {"about": "Cartesian positions in Å, from r²SCAN+rVV10, of the guest and of 24 of the sheet's atoms about its way.", "cell": [[14.866, 8.583, 0.0], [-14.866, 8.583, 0.0], [0.0, 0.0, 17.0]], "empty": ["Mo 3.26 -1.88 -0.04", "Mo 1.57 0.90 -0.10", "Se 3.19 0.00 1.62", "Se 3.29 0.02 -1.70", "Mo 4.93 0.95 0.00", "Mo -1.57 0.90 -0.10", "Se 0.00 0.00 -1.81", "Se -1.60 2.76 1.62", "Se -1.66 2.84 -1.70", "Mo 0.00 3.77 -0.04", "Se 1.60 2.76 1.62", "Se 1.66 2.84 -1.70", "Mo 3.29 3.79 0.00", "Se 4.94 2.85 1.67", "Se 4.96 2.86 -1.64", "Mo -3.26 -1.88 -0.04", "Se -1.59 -2.76 1.62", "Se -1.63 -2.86 -1.70", "Mo 1.64 -4.75 0.00", "Mo 0.00 -1.81 -0.10", "Se 1.59 -2.76 1.62", "Se 1.63 -2.86 -1.70", "Se -3.19 0.00 1.62", "Se -3.29 0.02 -1.70"], "landing_from_above": ["Na 0.10 -0.06 2.62", "Mo 3.28 -1.89 -0.03", "Mo 1.59 0.98 -0.13", "Se 3.19 0.02 1.60", "Se 3.31 0.00 -1.70", "Mo 4.93 0.96 0.00", "Mo -1.55 0.90 -0.09", "Se 0.02 -0.01 -1.80", "Se -1.58 2.77 1.62", "Se -1.66 2.84 -1.69", "Mo 0.01 3.79 -0.04", "Se 1.60 2.80 1.63", "Se 1.67 2.89 -1.73", "Mo 3.29 3.81 0.00", "Se 4.94 2.86 1.66", "Se 4.96 2.87 -1.65", "Mo -3.28 -1.90 -0.04", "Se -1.62 -2.79 1.63", "Se -1.67 -2.89 -1.73", "Mo 1.64 -4.75 0.00", "Mo -0.05 -1.87 -0.13", "Se 1.58 -2.77 1.60", "Se 1.65 -2.87 -1.70", "Se -3.19 -0.02 1.62", "Se -3.29 0.01 -1.69"], "landing_from_below": ["Na 1.71 0.97 -3.83", "Mo 3.28 -1.91 -0.04", "Mo 1.59 0.98 -0.14", "Se 3.18 0.02 1.58", "Se 3.33 -0.01 -1.70", "Mo 4.94 0.96 -0.01", "Mo -1.57 0.90 -0.09", "Se -0.01 -0.02 -1.79", "Se -1.59 2.76 1.62", "Se -1.67 2.84 -1.69", "Mo -0.01 3.80 -0.04", "Se 1.60 2.79 1.61", "Se 1.67 2.92 -1.73", "Mo 3.30 3.81 -0.01", "Se 4.93 2.85 1.66", "Se 4.97 2.87 -1.65", "Mo -3.28 -1.90 -0.04", "Se -1.61 -2.78 1.62", "Se -1.67 -2.90 -1.73", "Mo 1.64 -4.76 -0.01", "Mo -0.05 -1.88 -0.13", "Se 1.57 -2.77 1.60", "Se 1.65 -2.88 -1.71", "Se -3.18 -0.01 1.62", "Se -3.30 0.02 -1.69"], "top_of_the_path": ["Na 1.06 0.61 -1.24", "Mo 3.33 -1.91 -0.05", "Mo 3.03 1.75 0.05", "Se 3.44 -0.09 1.69", "Se 3.63 -0.05 -1.70", "Mo 5.31 0.70 0.08", "Mo -1.85 0.67 -0.40", "Se -0.77 -0.44 -2.44", "Se -1.54 2.50 1.43", "Se -1.61 2.81 -1.78", "Mo 0.01 3.84 -0.05", "Se 1.64 3.02 1.69", "Se 1.77 3.16 -1.70", "Mo 3.26 4.25 0.08", "Se 4.84 2.79 1.67", "Se 4.88 2.82 -1.50", "Mo -3.45 -1.99 -0.15", "Se -1.72 -2.76 1.51", "Se -1.91 -3.11 -1.86", "Mo 1.60 -4.66 -0.04", "Mo -0.34 -1.93 -0.40", "Se 1.40 -2.58 1.43", "Se 1.62 -2.80 -1.78", "Se -3.26 -0.11 1.51", "Se -3.64 -0.10 -1.86"]}, "run_times": ["relaxation with r²SCAN+rVV10 in our DFT code (3 atoms): 7 s on 8 vCPUs (AMD EPYC).", "starting structures, relaxed by the learned potential PET-MAD-S 1.6 (80 atoms): 46 s on 4 vCPUs (AMD EPYC).", "r²SCAN+rVV10 relaxations in our DFT code, with searches for lower electronic states, 21 runs (80 to 81 atoms): 147 to 620 s each on 16 vCPUs (AMD EPYC, Intel Xeon).", "a search for resting places and paths, by the learned potential PET-MAD-S 1.6 (81 atoms): 773 s on 8 vCPUs (Intel Xeon).", "r²SCAN+rVV10 climbing elastic band in our DFT code, with a search for lower electronic states at its top, 2 runs (81 atoms): 3,224 to 5,104 s each on 16 vCPUs (AMD EPYC).", "single points in our DFT code, with searches for lower electronic states, by r²SCAN+rVV10, rev-vdW-DF2, RPBE, 5 runs (1 to 81 atoms): 30 to 1,754 s each on 16 vCPUs (AMD EPYC).", "HSE06+rVV10 single point in our DFT code, started from r²SCAN+rVV10's, with searches for lower electronic states, 4 runs (1 to 81 atoms): 17 to 88 s each on one H200.", "single points in our DFT code, with searches for lower electronic states, by r²SCAN+rVV10 (80 atoms): 528 s on 16 vCPUs (AMD EPYC).", "HSE06+rVV10 single point in our DFT code, started from r²SCAN+rVV10's, with searches for lower electronic states (80 atoms): 50 s on one H100.", "r²SCAN+rVV10 relaxation of the solid metal in our DFT code (1 atoms): 9 s on 8 vCPUs (AMD EPYC)."]}